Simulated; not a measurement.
{"formula": "Ca2GaIrO6", "space_group": "P2_1/c", "property": "refractive index and optical absorption", "method": {"name": "r²SCAN by independent particles, moved to HSE06's gap, without excitons, local fields, phonons or spin–orbit coupling", "program": "dft", "known_error": "We have no test on magnets, and in our tests on 54 other crystals with direct gaps over 1.2 eV, it missed the refractive index measured below the gap by 3% on average."}, "notes": ["Spin–orbit coupling, which is left out, may change the gap and this spectrum.", "The onsets share the error of HSE06's gap. In our one test on a magnet of a 4d or 5d metal HSE06's gap was about 2 eV wider than the measured one, and in 44 magnetic insulators of 3d metals it missed by 0.7 eV on average.", "The remaining notes are on the crystal's structure and ground state.", "The magnetic orders were compared without spin–orbit coupling, which is strong on Ir, and can change which is lowest.", "r²SCAN can choose the wrong magnetic order, or give one to a crystal that really has none."], "caution": "Some of these results are doubtful; see the notes after them.", "structure": {"cell": {"a": 5.357, "b": 5.471, "c": 9.36, "beta": 125.3}, "sites": [["Ca", "4e", 0.2593, 0.0529, 0.7476], ["Ga", "2a", 0, 0, 0], ["Ir", "2d", 0.5, 0, 0.5], ["O", "4e", 0.1578, 0.0234, 0.247], ["O", "4e", 0.2498, 0.7072, 0.0489], ["O", "4e", 0.3481, 0.21, 0.0431]], "relaxed_in": "r²SCAN", "starting_structure": "a calculated one from the Alexandria database"}, "values": {"refractive_index_at_long_wavelengths": 2.76, "electronic_permittivity": 7.61, "refractive_index_at_589_nm": 1.57, "refractive_index_at_589_nm_by_polarisation": {"at 26° from c": 0.93, "at 62° from a": 1.72, "along b": 2.16}, "birefringence_at_long_wavelengths": 0.166, "birefringence_at_589_nm": 1.225, "abbe_number": null, "onset_of_direct_absorption_at_1_per_μm_eV": 1.53, "onset_above_band_gap_eV": 0.08, "onset_of_direct_absorption_at_10_per_μm_eV": 1.62, "direct_absorption_at_589_nm_per_μm": 28, "efficiency_of_an_ideal_solar_cell_0.5_μm_thick_by_direct_absorption_percent": 28.0}, "ground_state": {"method": "r²SCAN", "program": "dft", "energy_above_hull_meV_per_atom": 29, "magnetic_order": "antiferromagnetic"}, "notes_on_the_results": {"notes": ["Every transition is moved up by 1.21 eV, which makes the least direct gap 1.48 eV, as in HSE06. The band gap in HSE06 is 1.45 eV, and without phonons nothing is absorbed between the two.", "The transition across r²SCAN's least direct gap is forbidden or nearly so: its Kane energy 2|p|²/m is under 0.01 eV. No transition at that point up to 3.0 eV higher has a mean Kane energy of 1 eV.", "Some polarisation reaches 1 per μm at 1.50 eV, and at 1.59 eV all of them do, a spread of 0.09 eV. The first polarisation lies along b and the last at 10° from c, 90° apart.", "Up to 8 eV, the mean ε₂, smoothed by 0.1 eV, has peaks of 15 at 1.7 eV, 5.9 at 3.6 eV and 4.5 at 7.2 eV.", "Light of 589 nm lies above the direct gap, so the index there is the real part of a complex one, which we haven't tested and which can change fast with the wavelength. The mean index doesn't rise from 656 nm to 486, where it is 2.18 and 1.73, so it has no Abbe number.", "Sunlight (AM1.5G) offers 30.8 mA/cm² above the band gap of 1.45 eV, of which a film 500 nm thick on a mirror, with no reflection at its front, absorbs 26.5. With only the radiative loss of a perfect absorber with that gap, a film's efficiency would be 28.0%. That is as uncertain as the absorption near the edge.", "The shift exceeds the gap that it corrects, so the strength of the absorption near the edge is uncertain. Where that absorption is strong, the index is uncertain too, even at long wavelengths. In a magnet one shift for all transitions is crude, and those within an ion's own shell, which colour many such crystals, are missing. If p, d or f levels of Ir form a band edge, spin–orbit coupling mixes them, which can brighten a weak or forbidden transition, though not one that parity forbids, and can shrink the spread between polarisations.", "HSE06 can hold up moments and open a false gap in a compound of a 4d or 5d metal that is really a metal, as many ruthenates and molybdates are.", "The remaining notes are on the crystal's structure and ground state.", "The ground state's band edges weren't searched for again with spin–orbit coupling, so its gap with that may be too wide.", "Without a U, the gap in r²SCAN of a compound with moments on an open d shell can be several times too narrow.", "By the formula's charges, its Ir has four 5d electrons, and in an octahedron spin–orbit coupling usually leaves such an ion with no moment (J = 0). So the real crystal may well have no moments on Ir, and no order of them. In our tests K₂OsBr₆ and Ba₂YIrO₆ kept their moments even with the coupling, though both are really non-magnetic (Warzanowski et al., doi:10.1103/PhysRevB.108.125120, 2023; and Hammerath et al., arXiv:1707.06027, 2017)."]}, "run_times": {"this_property": ["HSE06 single point with band energies (40 atoms, 16 k-points, bands at 5 k-points, spin-polarised): 3.2 min on 16 vCPUs (AMD EPYC).", "r²SCAN single point with independent-particle optics (40 atoms, 240 k-points, 120-point k-mesh for the optics, 336 bands, k·p interpolation between the k-points, spin-polarised): 6.9 min on 16 vCPUs (AMD EPYC).", "r²SCAN single point with independent-particle optics (40 atoms, 240 k-points, 1 k-point for the optics, 105 empty bands, spin-polarised): 4.2 min on 16 vCPUs (AMD EPYC).", "Together these used 3.8 vCPU-hours."]}}